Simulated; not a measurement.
{"formula": "CuAuGa", "space_group": "I4mm", "property": "relaxed structure and formation energy", "method": {"name": "r²SCAN", "program": "our DFT code", "known_error": "On alloys and other crystals with few anions or none in our tests, it missed measured formation enthalpies by 0.05 eV per atom and volumes by 1.5% on average. Its competing phases and elements may have used any of our builds. Put on one zero, their energies agreed within 0.13 meV per atom in nine of ten, but about one magnetic run in fifty ended in another state."}, "notes": ["A learned potential took the relaxation's first steps, and DFT finished it. No distortion of lower symmetry was looked for, except any that an order of spins or orbitals brings, so the crystal may be unstable against one.", "The values with spin–orbit coupling rest on a further run, with no atom moved. All the others leave it out. In our tests on six compounds, our DFT code and VASP differed by 0.01 eV per atom on average in the coupling's effect on the formation energy.", "The hull is built from a list of measured and predicted phases of these elements, in the same method. Most of those were relaxed by a learned potential and then loosely by DFT, which in a few left the potential's cell as it was.", "In our tests the cohesive energies of 22 transition metals missed by 0.4 eV per atom on average, and a compound carries its elements' errors in proportion.", "The states at the Fermi level are averaged over about 0.1 eV.", "The formation energy is relative to fcc Cu, fcc Au and α-Ga.", "Our list of phases has no other structure of this formula, so none was compared."], "values": {"formation_energy_eV_per_atom": -0.091, "energy_above_hull_meV_per_atom": 63, "cohesive_energy_eV_per_atom": 3.48, "band_gap_eV": 0.0, "states_at_fermi_level_per_eV_per_atom": 0.26, "unenhanced_sommerfeld_coefficient_mJ_per_K2_per_mol_of_atoms": 0.61, "density_g_per_cm3": 12.23, "volume_Å3_per_atom": 14.95, "magnetic_order": "none", "formation_energy_with_spin_orbit_eV_per_atom": -0.102, "band_gap_with_spin_orbit_eV": 0.0, "states_at_fermi_level_with_spin_orbit_per_eV_per_atom": 0.26, "dimensions_of_bonding": 3, "is_polar": true, "nearest_neighbours_Å": {"Au–Ga": 2.64, "Cu–Ga": 2.69}, "neighbours": {"Cu": "5 Ga (4 at 2.69 and 1 at 2.75 Å) and 5 Au (1 at 2.69 and 4 at 2.72 Å)", "Au": "5 Ga (1 at 2.64 and 4 at 2.74 Å) and 5 Cu (1 at 2.69 and 4 at 2.72 Å)", "Ga": "5 Au (1 at 2.64 and 4 at 2.74 Å) and 5 Cu (4 at 2.69 and 1 at 2.75 Å)"}, "shortest_distances_of_other_pairs_Å": {"Cu–Cu": 3.33, "Au–Au": 3.33, "Ga–Ga": 3.33}, "lowest_mixture_of_other_formulas": [{"formula": "AuGa", "space_group": "Pnma", "share_of_atoms": 0.556, "formation_energy_eV_per_atom": -0.219, "structure_is_from": "the Materials Project"}, {"formula": "Cu3Au", "space_group": "Pm-3m", "share_of_atoms": 0.222, "formation_energy_eV_per_atom": -0.041, "structure_is_from": "the Materials Project"}, {"formula": "Cu3Ga", "space_group": "P6_3/mmc", "share_of_atoms": 0.222, "formation_energy_eV_per_atom": -0.105, "structure_is_from": "the Materials Project"}], "energy_above_that_mixture_meV_per_atom": 63}, "structure": {"cell": {"a": 3.332, "c": 8.079}, "sites": [["Cu", "2a", 0, 0, 0], ["Au", "2a", 0, 0, 0.3326], ["Ga", "2a", 0, 0, 0.6596]], "relaxed_in": "r²SCAN", "before_relaxation": {"source": "a calculated one from the Alexandria database", "space_group": "I4mm", "cell": {"a": 3.358, "c": 8.265}, "sites": [["Cu", "2a", 0, 0, 0], ["Au", "2a", 0, 0, 0.332], ["Ga", "2a", 0, 0, 0.6581]]}}, "notes_on_the_results": {"notes": ["No lower state came from starting with parallel spins."]}, "run_times": {"relaxation_and_ground_state": ["The learned potential PET-MAD, first guess at the structure, which DFT may not use (3 atoms): 12 s on 4 vCPUs (AMD EPYC).", "Our DFT code, r²SCAN single point, 4 runs (3 atoms): from 6 s (200 k-points, spin-polarised) to 12 s (864 k-points, spin-polarised, light settings) on 4 vCPUs, summing to 34 s.", "Our DFT code, r²SCAN relaxation (3 atoms, 864 k-points, 6 steps): 11 s on 4 vCPUs (AMD EPYC).", "Our DFT code, r²SCAN relaxation (3 atoms, 4,608 k-points, 7 steps): 12 s on 16 vCPUs (AMD EPYC).", "Our DFT code, r²SCAN single point with band energies (3 atoms, 972 k-points, bands at 387 k-points): 14 s on 4 vCPUs (AMD EPYC).", "Our DFT code, r²SCAN single point with density of states (3 atoms, 3,087 k-points): 16 s on 4 vCPUs (AMD EPYC).", "Our DFT code, r²SCAN+SOC single point with density of states (3 atoms, 3,087 k-points): 13 s on 16 vCPUs (AMD EPYC).", "Together these used 12 vCPU-minutes."]}}